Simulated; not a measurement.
{"formula": "Bi3SiO7", "space_group": "P6_3", "property": "orbital make-up of the electronic states", "method": {"name": "r²SCAN, with Löwdin's projections of the states", "program": "our DFT code", "known_error": "In our tests on 61 crystals, our DFT code and VASP agreed within 0.05 eV on a centre and 1 point on a share nine times in ten, but another choice of orbitals often changes a share by 10 to 60% of itself, and typically moves a centre by 0.1 eV, or by 0.3 for an early metal's d and 0.7 for a metal's p."}, "notes": ["Our DFT code projects the states on free atoms' orbitals, made orthogonal by Löwdin's method, and our own script averages over energy, so counts and shares are approximate.", "A shell's centre is the mean energy of the middle 80% of its filled states, over all its element's atoms, and its marks are the means around their 10% and 90% points. Its count includes its share of the bonds, so a formally empty shell has one too.", "What a shell has below the lowest energy that is counted, as in the 2s bands of N, O and F, is left out, so its count can be short.", "Energies are from the Fermi level, and states are counted down to −12 eV, or −17 for Bi 6s. A shell may have gaps between its marks, so its centre is a mean and needn't be a level. Weight in a distant band can pull a mark far out, and the centre too.", "Densities of states are of both spins, and are converged to about 5%, except beside narrow peaks and in dips. Those at the Fermi level are averaged over about 0.1 eV, so beside a steep edge they take in its tail.", "The rest of the states lies in shells that aren't named, such as most elements' outer s, or in no orbital, as between the atoms.", "These states are calculated without spin–orbit coupling, which would split Bi 6p.", "The remaining notes are on the crystal's structure and ground state.", "Without a U, r²SCAN can turn an insulating oxide or halide with moments into a metal.", "r²SCAN can give a metal moments that are too large, or that the real one lacks, and can choose the wrong order."], "caution": "The crystal's structure or ground state is in some doubt; see the notes after the results.", "structure": {"cell": {"a": 8.126, "c": 5.351}, "sites": [["Bi", "6c", 0.0973, 0.3429, 0], ["Si", "2b", "1/3", "2/3", 0.5251], ["O", "2b", "1/3", "2/3", 0.2198], ["O", "6c", 0.0841, 0.2425, 0.3739], ["O", "6c", 0.1205, 0.5891, 0.6467]], "relaxed_in": "r²SCAN", "starting_structure": "a calculated one from the Materials Project"}, "values": {"filled_shells": {"Bi 6s": {"electrons_per_atom": 1.7, "centre_eV": -8.12, "lower_mark_eV": -10.0, "upper_mark_eV": -0.7}, "Bi 6p": {"electrons_per_atom": 1.3, "centre_eV": -3.82, "lower_mark_eV": -5.5, "upper_mark_eV": -1.5}, "Si 3p": {"electrons_per_atom": 0.9, "centre_eV": -4.48, "lower_mark_eV": -5.8, "upper_mark_eV": -2.6}, "O 2p": {"electrons_per_atom": 5.0, "centre_eV": -2.73, "lower_mark_eV": -5.9, "upper_mark_eV": -0.8}}, "states_at_the_fermi_level_per_eV_per_atom": 0.25, "mean_states_per_eV_per_atom_in_ranges_from_the_fermi_level": {"−1.5 to 0 eV": 0.65, "−0.3 to 0 eV": 0.47, "0 to 0.3 eV": 0.3, "0 to 1.5 eV": 0.06}, "shares_at_the_fermi_level_percent": {"O 2p": 71, "Bi 6s": 19, "Bi 6p": 7, "Si 3p": 1, "the rest": 3}, "states_at_the_fermi_level_per_eV_per_atom_of_its_element": {"Bi 6s": 0.18, "Bi 6p": 0.064, "Si 3p": 0.017, "O 2p": 0.28}}, "ground_state": {"method": "r²SCAN", "program": "our DFT code", "energy_above_hull_meV_per_atom": 105, "magnetic_order": "ferromagnetic", "kind_of_order_is_decided_in_this_method": false}, "notes_on_the_results": {"notes": ["Within 1.5 eV of the Fermi level the density of states, per eV and atom and averaged over about 0.1 eV, is highest (0.98) at −1.05 eV. Within 1.5 eV of the Fermi level it is lowest (0.000) at the upper end of that range.", "The remaining notes are on the crystal's structure and ground state.", "The magnetic order is undecided, since a rougher run with opposed spins, which are slight within the atomic spheres, ended near or below parallel spins and wasn't followed up.", "The ground state's Fermi level lies about 0.3 eV below a gap of about 3.4 eV, with 2 holes between them for every 22 atoms.", "By the formula's charges, its Bi has a partly filled s shell, so in the real crystal those ions may split into two valences, and have no moments. In our tests the lowest forms of BaBiO₃, SrBiO₃ and BiO₂ had two Bi sites and no moments."]}, "run_times": {"this_property": ["Our DFT code, r²SCAN single point with density of states (22 atoms, 175 k-points, 1,200-point k-mesh for the density of states, spin-polarised): 2.2 min on 16 vCPUs (Intel Xeon)."]}}